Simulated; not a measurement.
{"material": "amorphous SiO₂/largely crystalline HfO₂ with an oxide layer of 75% Al and 25% Po", "family": "dipole layers between amorphous silica and largely crystalline hafnia", "design": {"dopant": "Po", "codopant": "Al", "share": 75}, "added_cations_1e14_per_cm2": {"Al": 5.44, "Po": 1.81}, "method": "Learned potentials made this structure. NEP89 quenched the two films, and PET-MAD relaxed them, and then, with every mass set to 25 u, melted the middle of the stack at 5000 K, held it at 3200 K for 4.5 ps, cooled it to 1400 K in 9 ps and then to 100 K, and relaxed it. r²SCAN at 500 eV (PAW, Γ point, dipole correction) then relaxed it for up to 12 steps, towards 0.12 eV/Å. Atoms tagged 0 stayed where the potentials put them, and those tagged 2 moved as one body. The undoped stacks' and crystalline oxides' values were calculated beforehand in the DFT code, with the same PAW files. A threshold shift is the vacuum step of a blank, which is the same stack with a layer of HfO₂, less this stack's.", "check_against_measurements": "This method missed its check: for six elements, differences between mean shifts were 0.32 V off, where 0.25 was allowed and predicting no change gives 0.44. That supports a large change's direction, and not its size. The other quantities are unchecked. Measured with Al alone, in other stacks: +40 mV for each 10¹⁴/cm² (Suarez-Segovia et al., IEEE Electron Device Letters), and +0.12 V for 0.56 nm of its oxide (Zheng et al., IEEE Transactions on Electron Devices, 2022). No measured shift was compared for Po.", "limits": "There is no silicon channel, gate metal or fixed charge, and the layer was put at the interface by hand. The potentials have no explicit long-range electrostatics. PET-MAD's energies favour large dipoles more than r²SCAN's do, so it probably exaggerates differences between layers. The slab's free faces can set its gap. The melt's height is fixed by an assumed volume for each oxide, which the added thickness mostly repeats.", "note": "This is one small glass. Its step scatters from glass to glass by 0.6 to 1.2 V, depending on the layer, so only the mean of many is a prediction. A state's shares are as the DFT code divides it among the atoms, and another division would give other shares.", "zero_of_the_shifts": "The blank only adds HfO₂ to HfO₂, which should shift nothing, yet its vacuum step lies 0.26 ± 0.05 V from that of the stack with no layer, for an unknown cause. So the zero of these shifts is unsure by about that much, and those from the blank were mostly more negative than the measured ones.", "threshold_shift_of_all_cells_V": {"mean": -0.368, "standard_error": 0.079, "cells": 126, "mean_from_the_stack_with_no_layer": -0.106}, "r2SCAN": {"vacuum_step_hafnia_less_silica_eV": -0.61, "slab_gap_eV": 1.96, "highest_filled_state_shares": {"O": 0.95, "Si": 0.0, "Hf": 0.05, "Al": 0.0, "Po": 0.0}, "lowest_empty_state_shares": {"O": 0.47, "Si": 0.03, "Hf": 0.0, "Al": 0.01, "Po": 0.5}, "threshold_shift_V": -0.759, "largest_force_left_eV_per_angstrom": 0.24, "dopants": {"Al": {"effective_coordination_number": 3.92, "oxygen_bond_angstrom": 1.769, "share_of_its_oxygens_on_Si": 0.58, "share_of_its_oxygens_on_Hf": 0.32}, "Po": {"effective_coordination_number": 3.34, "oxygen_bond_angstrom": 2.087, "share_of_its_oxygens_on_Si": 0.62, "share_of_its_oxygens_on_Hf": 0.25}}, "Si_O_Si_bridges": 41, "oxygens_on_one_Si": 14, "O_O_bonds": 0}, "structure_from_the_learned_potentials": {"cell_angstrom": [10.5, 10.5, 29.0], "elements": "O O Si O O O O Si Si O O Si O O O Si O O Si Si Si O O Si O O O Si O O Si Si O O O O O Si Si O O O Si Si O O Si O O Si O O O O O O O O O Si O Si Si O O O O Si Si O O Si Hf O O O Hf Hf O O O Hf O Hf O Hf Hf O O Hf Hf O O O O Hf O O O O Hf Hf O Hf Hf O O O O O O O O O Hf Hf Hf Hf O O O O O Hf O O Hf O O O O Hf O O O Hf Hf O O O Hf O O O O O O O O O O O Al Al Al Al Po Po O O Al O Al O O", "tags": "100010111010110001101101111100110011101101010001000101011110010100001000112212121111212222222122211212122112112211121222122111111112122211221221111111111111111111111", "positions_angstrom": [[2.814, 5.991, 12.263], [0.514, 7.755, 8.139], [7.578, 5.099, 6.177], [5.448, 2.96, 7.532], [9.462, 8.463, 11.981], [6.96, 9.418, 5.96], [7.539, 7.298, 14.5], [1.658, 5.426, 11.319], [2.507, 0.654, 9.516], [1.35, 4.02, 5.593], [3.5, 8.336, 13.464], [0.034, 3.964, 6.577], [1.288, 1.811, 9.506], [7.401, 9.719, 13.291], [3.249, 5.728, 5.823], [6.077, 6.374, 8.431], [7.47, 6.648, 5.604], [9.6, 6.228, 9.622], [0.59, 2.636, 10.73], [3.808, 7.034, 6.587], [6.027, 2.744, 10.769], [9.671, 3.431, 10.457], [5.039, 7.69, 5.758], [7.397, 5.906, 15.268], [0.22, 6.028, 12.043], [3.28, 0.333, 18.004], [7.278, 2.14, 9.917], [5.719, 6.967, 11.347], [6.71, 7.757, 7.864], [0.316, 5.029, 7.769], [7.86, 0.711, 9.406], [1.838, 0.843, 12.432], [4.504, 6.445, 7.961], [2.979, 3.756, 7.664], [5.38, 1.7, 11.777], [2.589, 0.25, 11.088], [8.346, 5.752, 16.559], [4.164, 3.02, 8.488], [0.299, 7.729, 12.445], [2.295, 2.336, 16.052], [4.05, 3.232, 5.34], [1.777, 5.973, 9.792], [5.555, 2.891, 5.925], [1.052, 9.267, 14.741], [9.461, 0.794, 8.771], [3.743, 1.508, 8.897], [9.966, 0.881, 7.242], [7.971, 10.195, 10.655], [0.534, 10.145, 6.929], [2.902, 4.169, 6.073], [2.411, 9.718, 8.669], [6.173, 6.106, 10.008], [6.595, 4.036, 5.413], [5.528, 6.017, 12.6], [0.008, 2.388, 6.965], [5.876, 5.737, 15.995], [7.014, 7.909, 11.443], [4.326, 7.753, 11.03], [0.45, 1.583, 11.946], [0.559, 6.25, 8.78], [9.084, 4.483, 6.012], [7.946, 9.151, 11.913], [1.488, 8.949, 7.583], [4.864, 3.54, 9.885], [8.576, 0.774, 6.432], [6.12, 1.372, 5.75], [6.996, 5.216, 7.713], [7.029, 0.372, 6.686], [3.118, 7.644, 12.124], [2.605, 8.134, 6.697], [6.599, 0.377, 8.31], [6.583, 7.89, 6.24], [1.983, 2.081, 18.162], [3.684, 7.251, 17.762], [6.625, 5.56, 23.651], [1.706, 0.312, 21.845], [4.584, 3.765, 19.565], [2.817, 9.059, 22.127], [7.518, 9.563, 16.224], [9.483, 3.811, 21.647], [2.506, 5.361, 16.099], [1.983, 5.492, 18.176], [8.477, 3.6, 18.119], [9.905, 3.847, 19.479], [4.183, 2.062, 23.616], [1.99, 9.153, 18.191], [0.23, 0.309, 23.233], [4.236, 0.313, 21.651], [9.431, 2.062, 23.607], [2.82, 2.062, 22.136], [8.067, 5.56, 22.124], [9.43, 5.565, 23.603], [6.626, 9.055, 23.652], [3.122, 2.014, 19.983], [1.374, 2.06, 23.66], [5.481, 0.307, 23.236], [4.233, 3.809, 21.652], [8.634, 0.455, 17.974], [7.491, 4.699, 14.179], [6.952, 3.808, 21.845], [4.644, 7.262, 19.59], [5.48, 7.307, 23.23], [0.518, 9.095, 19.797], [5.481, 3.808, 23.237], [8.069, 2.059, 22.129], [3.131, 8.994, 19.905], [3.126, 5.653, 19.943], [1.703, 3.81, 21.846], [8.364, 9.123, 20.03], [6.262, 7.352, 17.986], [9.48, 7.309, 21.64], [6.953, 0.309, 21.842], [0.462, 2.073, 19.691], [5.67, 5.514, 19.659], [7.161, 2.015, 18.51], [0.228, 3.81, 23.235], [7.149, 9.165, 18.362], [2.817, 5.562, 22.13], [1.372, 5.563, 23.654], [9.484, 0.314, 21.645], [1.047, 7.346, 17.98], [4.231, 7.308, 21.646], [6.626, 2.056, 23.656], [4.538, 0.312, 19.555], [8.404, 1.961, 20.078], [0.757, 0.252, 17.919], [9.916, 0.333, 19.576], [5.684, 2.041, 19.941], [3.264, 3.766, 18.132], [2.814, 1.941, 13.06], [10.278, 9.878, 15.438], [0.228, 7.31, 23.227], [8.4, 5.716, 19.747], [1.7, 7.31, 21.835], [4.183, 9.058, 23.602], [8.067, 9.059, 22.122], [7.2, 5.267, 18.119], [5.998, 3.608, 17.993], [6.951, 7.309, 21.834], [1.375, 9.057, 23.652], [9.935, 7.412, 19.424], [9.432, 9.061, 23.597], [4.181, 5.563, 23.607], [0.435, 5.601, 19.66], [0.779, 3.833, 17.934], [2.336, 9.194, 15.767], [1.58, 3.835, 11.257], [1.46, 10.218, 13.488], [1.625, 8.127, 11.577], [5.207, 8.482, 15.517], [9.077, 8.329, 17.807], [6.037, 0.354, 18.107], [6.047, 4.488, 13.245], [6.878, 8.887, 14.769], [9.187, 9.745, 16.704], [3.883, 9.397, 14.792], [2.646, 3.832, 14.819], [8.729, 5.128, 11.115], [5.647, 9.035, 19.813], [4.796, 3.41, 13.952], [4.556, 1.698, 13.312], [6.81, 3.865, 11.695], [5.053, 7.14, 16.619], [4.662, 0.342, 14.333], [0.629, 7.839, 14.015]]}, "structure_after_r2SCAN": {"cell_angstrom": [10.5, 10.5, 29.0], "elements": "O O Si O O O O Si Si O O Si O O O Si O O Si Si Si O O Si O O O Si O O Si Si O O O O O Si Si O O O Si Si O O Si O O Si O O O O O O O O O Si O Si Si O O O O Si Si O O Si Hf O O O Hf Hf O O O Hf O Hf O Hf Hf O O Hf Hf O O O O Hf O O O O Hf Hf O Hf Hf O O O O O O O O O Hf Hf Hf Hf O O O O O Hf O O Hf O O O O Hf O O O Hf Hf O O O Hf O O O O O O O O O O O Al Al Al Al Po Po O O Al O Al O O", "tags": "100010111010110001101101111100110011101101010001000101011110010100001000112212121111212222222122211212122112112211121222122111111112122211221221111111111111111111111", "positions_angstrom": [[3.179, 5.997, 12.044], [0.514, 7.755, 8.139], [7.578, 5.099, 6.177], [5.448, 2.96, 7.532], [9.892, 8.63, 11.878], [6.96, 9.418, 5.96], [8.42, 7.359, 14.304], [1.878, 5.506, 11.243], [2.542, 0.642, 9.523], [1.35, 4.02, 5.593], [3.932, 8.15, 13.504], [0.034, 3.964, 6.577], [1.295, 1.761, 9.628], [7.84, 9.76, 13.208], [3.249, 5.728, 5.823], [6.077, 6.374, 8.431], [7.47, 6.648, 5.604], [9.707, 6.129, 9.722], [0.768, 2.639, 10.908], [3.808, 7.034, 6.587], [6.166, 2.855, 10.7], [9.784, 3.332, 10.848], [5.039, 7.69, 5.758], [8.165, 5.908, 14.904], [0.544, 6.146, 12.097], [4.325, 0.286, 17.853], [7.386, 2.259, 9.787], [6.056, 7.08, 11.312], [6.71, 7.757, 7.864], [0.316, 5.029, 7.769], [7.884, 0.765, 9.376], [2.31, 0.923, 12.454], [4.504, 6.445, 7.961], [2.979, 3.756, 7.664], [5.702, 1.729, 11.711], [2.858, 0.287, 11.058], [9.007, 5.521, 16.192], [4.164, 3.02, 8.488], [0.671, 7.832, 12.438], [3.195, 2.29, 15.941], [4.05, 3.232, 5.34], [1.863, 6.033, 9.708], [5.555, 2.891, 5.925], [1.762, 9.308, 14.706], [9.461, 0.794, 8.771], [3.743, 1.508, 8.897], [9.966, 0.881, 7.242], [8.07, 10.256, 10.618], [0.534, 10.145, 6.929], [2.902, 4.169, 6.073], [2.411, 9.718, 8.669], [6.277, 6.144, 9.994], [6.595, 4.036, 5.413], [5.884, 6.193, 12.615], [0.008, 2.388, 6.965], [6.529, 5.72, 15.268], [7.471, 7.86, 11.372], [4.705, 7.941, 11.033], [0.859, 1.634, 12.174], [0.559, 6.25, 8.78], [9.084, 4.483, 6.012], [8.322, 9.185, 11.812], [1.488, 8.949, 7.583], [4.905, 3.558, 9.868], [8.576, 0.774, 6.432], [6.12, 1.372, 5.75], [6.996, 5.216, 7.713], [7.029, 0.372, 6.686], [3.498, 7.644, 12.087], [2.605, 8.134, 6.697], [6.599, 0.377, 8.31], [6.583, 7.89, 6.24], [3.03, 2.048, 18.052], [4.65, 7.132, 17.616], [7.75, 5.53, 23.51], [2.831, 0.282, 21.704], [5.653, 3.72, 19.415], [3.942, 9.029, 21.986], [8.378, 9.467, 16.112], [10.608, 3.78, 21.506], [3.499, 5.389, 15.98], [3.03, 5.478, 18.072], [9.553, 3.584, 18.008], [11.0, 3.814, 19.365], [5.308, 2.032, 23.474], [2.984, 9.14, 18.07], [1.356, 0.278, 23.091], [5.361, 0.282, 21.51], [10.556, 2.031, 23.466], [3.945, 2.031, 21.995], [9.192, 5.529, 21.982], [10.555, 5.534, 23.462], [7.751, 9.025, 23.511], [4.235, 1.977, 19.825], [2.499, 2.03, 23.518], [6.606, 0.276, 23.095], [5.358, 3.779, 21.511], [9.632, 0.369, 17.844], [8.202, 4.815, 13.647], [8.077, 3.777, 21.703], [5.665, 7.176, 19.429], [6.605, 7.277, 23.089], [1.564, 9.083, 19.653], [6.606, 3.778, 23.096], [9.194, 2.029, 21.988], [4.207, 8.956, 19.744], [4.22, 5.606, 19.812], [2.828, 3.78, 21.705], [9.431, 9.064, 19.866], [7.207, 7.196, 17.642], [10.606, 7.278, 21.499], [8.078, 0.278, 21.701], [1.551, 2.062, 19.579], [6.774, 5.476, 19.522], [8.218, 1.97, 18.373], [1.353, 3.779, 23.094], [8.134, 9.04, 18.235], [3.942, 5.531, 21.988], [2.498, 5.532, 23.512], [10.61, 0.283, 21.504], [2.05, 7.316, 17.871], [5.356, 7.277, 21.504], [7.751, 2.026, 23.515], [5.586, 0.255, 19.408], [9.496, 1.926, 19.915], [1.805, 0.271, 17.829], [10.962, 0.322, 19.436], [6.77, 2.011, 19.78], [4.325, 3.749, 17.982], [3.294, 2.053, 13.004], [11.102, 10.138, 15.377], [1.353, 7.279, 23.086], [9.499, 5.728, 19.59], [2.825, 7.28, 21.694], [5.308, 9.027, 23.461], [9.192, 9.028, 21.98], [8.282, 5.221, 18.038], [7.064, 3.598, 17.825], [8.076, 7.279, 21.693], [2.5, 9.026, 23.511], [10.994, 7.386, 19.305], [10.557, 9.03, 23.456], [5.306, 5.532, 23.466], [1.524, 5.571, 19.57], [1.825, 3.818, 17.789], [3.048, 9.13, 15.728], [1.758, 3.907, 11.215], [2.236, 10.22, 13.47], [2.018, 8.186, 11.586], [5.962, 8.446, 15.34], [10.051, 8.212, 17.618], [7.092, 0.282, 18.012], [6.385, 4.71, 13.359], [7.616, 8.876, 14.688], [10.043, 9.672, 16.566], [4.547, 9.298, 14.67], [3.221, 3.851, 14.78], [8.887, 5.107, 11.338], [6.702, 8.907, 19.646], [5.251, 3.455, 13.962], [5.012, 1.716, 13.288], [6.921, 4.002, 11.634], [5.888, 7.002, 16.349], [5.16, 0.314, 14.217], [1.055, 7.979, 14.002]]}, "run_times": ["melt and quench of 2 cells with the learned potential PET-MAD, 64 runs (165 atoms): 3,810 to 7,407 s each on 4 vCPUs (AMD EPYC).", "r²SCAN relaxation, 127 runs (165 atoms): 298 to 1,766 s each on 16 vCPUs (AMD EPYC, Intel Xeon).", "HSE06 single point, 4 runs (165 atoms): 636 to 881 s each on 16 vCPUs (AMD EPYC, Intel Xeon)."]}